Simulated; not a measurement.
{"formula": "SrGa2Si2O8", "space_group": "P2_1/c", "property": "point defect", "of": {"defect": "O vacancy", "site": ["O", "4e", 0.0115, 0.0689, 0.3098]}, "method": {"name": "HSE06 supercell at one k-point, with the atoms held where r²SCAN left them after a search in PBEsol, and corrected for its size", "program": "VASP 6.6.1, with our DFT code for the band gap and the permittivities, and pydefect 0.10.1 for the correction", "known_error": "Seven anion vacancies' levels were 0.5 eV from measured ones on average."}, "notes": ["Only the nearest neighbours are listed, so longer bonds may be left out.", "The remaining notes are on the crystal's structure and ground state.", "The gap in r²SCAN is typically 20 to 30% too narrow, by our tests."], "caution": "Some of these results are doubtful; see the notes after them.", "structure": {"cell": {"a": 8.406, "b": 9.512, "c": 9.01, "beta": 90.72}, "sites": [["Sr", "4e", 0.2484, 0.0865, 0.1113], ["Ga", "4e", 0.0731, 0.6902, 0.0534], ["Ga", "4e", 0.4305, 0.0747, 0.7282], ["Si", "4e", 0.0595, 0.0817, 0.7435], ["Si", "4e", 0.4463, 0.7008, 0.062], ["O", "4e", 0.0115, 0.0689, 0.3098], ["O", "4e", 0.0593, 0.6285, 0.6232], ["O", "4e", 0.0635, 0.1932, 0.6074], ["O", "4e", 0.2365, 0.0741, 0.8197], ["O", "4e", 0.2747, 0.6441, 0.0067], ["O", "4e", 0.4261, 0.1965, 0.5727], ["O", "4e", 0.4382, 0.6363, 0.6193], ["O", "4e", 0.4842, 0.0985, 0.3058]], "relaxed_in": "r²SCAN", "starting_structure": "a calculated one from the Materials Project"}, "values": {"host_band_gap_eV": 5.97, "stable_charges": [2, 0], "further_charges_may_be_stable": true, "transition_levels": [{"charges": "+2/0", "above_valence_band_eV": 2.74, "below_conduction_band_eV": 3.23}]}, "ground_state": {"method": "r²SCAN", "program": "our DFT code", "energy_above_hull_meV_per_atom": 0, "magnetic_order": "none"}, "notes_on_the_results": {"notes": ["Charges from +2 to 0 were calculated, in a supercell of 104 atoms whose images lie 12.2 Å apart. There, at one mean-value k-point, away from Γ, VASP relaxed ten defect structures with PBEsol, and then, with r²SCAN, the best at each charge that the defect held. A relaxation stops, often at its first step in the second functional, once it is predicted to gain under 4 meV more in the first or 8 meV in the second, and that gain is counted. One that runs out of steps may have up to 50 meV left. The size correction (after Kumagai and Oba) uses a static permittivity of 6.5 to 7.1 by axis. Of three sites it is on the one that is lowest at a charge of +2, by 1.33 and 1.63 eV in PBEsol. Its other charges were started only there, and on another site its levels may differ. Of the eight sites that O has, only three were calculated.", "VASP then ran HSE06 on three of the defect's structures and on the perfect cell, with the atoms held. Those are the states that were stable in r²SCAN or might become so, and the hybrid hasn't tested any other charge. The valence-band top is the perfect cell's highest level, moved by r²SCAN's step from its k-point to the true top, and the gap of 6.0 eV is HSE06's by our DFT code.", "As the Fermi level rises through the gap, the defect's charge goes from +2 to 0. (+2/0) lies 2.74 eV above the valence-band top and 3.23 eV below the conduction-band bottom. It takes more than one electron at once (negative U), and there the charge +1 lies 0.86 eV higher. No negative state was found to be stable in the gap.", "Counting from the valence-band top, the study from r²SCAN's energies, in the same gap, has (+2/0) at 2.69 eV.", "At a charge of +2, one Ga atom nearby moves 1.4 Å away from the site, and then has 4 O at 1.78 to 2.02 Å. At a charge of 0, its nearest Si (at first 1.62 Å away) moves about 0.15 Å inwards, and its nearest Ga (at first 1.84 Å away) moves about 0.35 Å inwards.", "No run was made at a negative charge, since the search stops where PBEsol shows no level of the defect's own for more electrons, so such a state isn't ruled out.", "HSE06 often makes so wide a gap too narrow, by a few tenths of an eV or, in the widest, by over 2 eV, so levels may lie further from one edge or both than is given, and one just inside the true gap may be missed.", "The remaining notes are on the crystal's structure and ground state.", "Learned potentials relaxed some other structures of this formula and put them higher, and DFT didn't calculate them, so one may still be lower."]}, "run_times": {"this_property": ["Our DFT code, r²SCAN single point (52 atoms, 16 k-points): 17 s on 16 vCPUs (Intel Xeon).", "Our DFT code, HSE06 single point (52 atoms, 8 k-points): 2.5 min on 32 vCPUs (Intel Xeon).", "Our DFT code, r²SCAN single point with band energies (52 atoms, 36 k-points, bands at 4 k-points): 33 s on 16 vCPUs (Intel Xeon).", "Our DFT code, r²SCAN DFPT Γ-point phonons, permittivity and Born charges with their ground state (52 atoms, 16 k-points, further k-points of its own for the field's response): 5.0 min on 16 vCPUs (Intel Xeon).", "pydefect, finite-size charge corrections, 10 runs: 2 to 4 s each on 4 vCPUs (AMD EPYC), summing to 26 s.", "Its runs, timed or not, include those on the perfect crystal, and the semilocal search for the defect's structures."]}}